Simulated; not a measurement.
{"formula": "Cu12ZnAl3", "space_group": "P4/mmm", "property": "plasma frequency and Fermi velocity", "method": {"name": "r²SCAN", "program": "The DFT code and BoltzTraP2 26.3.1", "known_error": "In our tests on 28 metals, its plasma frequencies missed the measured ones by 13% in the median and were mostly too high, most of all in the magnets Fe and FeSn, at 1.7 and 2.6 times the measured."}, "notes": ["BoltzTraP2 interpolated the bands from 4662 irreducible k-points. The sums over the Fermi surface are at 300 K, without spin–orbit coupling. The plasma frequency is Drude's, unscreened. All electrons are taken to have one mean free path λ, which isn't calculated. Correlations that make electrons heavier are left out."], "structure": {"cell": {"a": 3.647, "c": 14.475}, "sites": [["Cu", "1a", 0, 0, 0], ["Cu", "1b", 0, 0, 0.5], ["Cu", "2g", 0, 0, 0.2492], ["Cu", "4i", 0, 0.5, 0.1246], ["Cu", "4i", 0, 0.5, 0.3745], ["Zn", "1c", 0.5, 0.5, 0], ["Al", "1d", 0.5, 0.5, 0.5], ["Al", "2h", 0.5, 0.5, 0.2491]], "relaxed_in": "r²SCAN", "starting_structure": "a calculated one from the Alexandria database"}, "values": {"plasma_frequency_eV": 8.08, "rms_fermi_velocity_1e5_m_per_s": 10.2, "resistivity_times_mean_free_path_1e-16_ohm_m2": 7.93, "lowest_plasma_frequency_eV": 7.83, "highest_plasma_frequency_eV": 8.2, "resistivity_times_mean_free_path_along_best_axis_1e-16_ohm_m2": 7.64, "resistivity_times_mean_free_path_along_worst_axis_1e-16_ohm_m2": 8.58}, "ground_state": {"method": "r²SCAN", "program": "dft", "energy_above_hull_meV_per_atom": 8, "magnetic_order": "none"}, "notes_on_the_results": {"notes": ["The plasma frequency is 8.20 eV in the ab plane and 7.83 along c, with a root mean square of 8.08. On their own k-mesh, these sums have 0.29 states per eV and atom at the Fermi level.", "The resistivity times λ is 7.64 × 10⁻¹⁶ Ω m² in the ab plane and 8.58 along c, with a harmonic mean of 7.93."]}, "run_times": {"this_property": ["r²SCAN single point with band energies, 21 runs (16 atoms, 256 k-points): from 11 s (bands at 56 k-points) to 60 s (bands at 583 k-points) on 16 vCPUs, summing to 9.9 min.", "BoltzTraP2, band interpolation and Boltzmann transport, 5 runs (16 atoms, 9 bands): from 18 s (56 irreducible k-points) to 44 s (1,710 irreducible k-points) on 4 vCPUs (AMD EPYC), summing to 2.1 min.", "BoltzTraP2, band interpolation and Boltzmann transport (16 atoms, 9 bands, 4,662 irreducible k-points): 2.5 min on 32 vCPUs (AMD EPYC).", "Together these used 4.1 vCPU-hours."]}}